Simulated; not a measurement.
{"formula": "Pb2BiFeO6", "space_group": "C2/m", "property": "magnetic ground state among collinear orders", "method": {"name": "r²SCAN+U (U = 2.5 eV on Fe)", "program": "dft", "known_error": "On oxides and halides with a U in our tests, it told rightly whether a magnet has a net moment or is an antiferromagnet in 158 of 184, missed measured ordered moments by 0.3 μB on average, and gave an order to 10 of 11 that really have none. Its competing phases and elements may have used any of our builds. Put on one zero, their energies agreed within 0.13 meV per atom in nine of ten, but about one magnetic run in fifty ended in another state."}, "notes": ["The moments are spins alone, and a site's is that within a sphere whose radius is about 0.4 of its atom's shortest bond.", "A label such as O2 counts that element's sites, in the structure's order.", "The values with spin–orbit coupling rest on a further run, with no atom moved and the spins started along c. All the others leave it out.", "In our tests on oxides, the gap in r²SCAN with a U missed measured ones by 0.5 eV on average, and was about as often too wide as too narrow."], "caution": "Some of these results are doubtful; see the notes after them.", "values": {"magnetic_order": "antiferromagnetic", "kind_of_order_is_decided_in_this_method": true, "net_moment_μB_per_formula_unit": 0.0, "site_moments_μB": {"Fe": [3.92, -3.92], "O2": [0.05, -0.05]}, "with_spin_orbit": {"sizes_of_spin_moments_μB": {"Fe": 3.92}}, "without_it_on_the_same_k_points": {"sizes_of_spin_moments_μB": {"Fe": 3.92}}, "list_of_orders": [{"order": "the ground state's order (spins opposed in all of the Fe–Fe pairs at 5.73 Å, 2/3 at 5.76 Å and none at 5.84 Å)", "energy_meV_per_magnetic_atom": -89}, {"order": "spins opposed in half of the Fe–Fe pairs at 5.73 Å, 2/3 at 5.76 Å and all at 5.84 Å", "energy_meV_per_magnetic_atom": -79}, {"order": "spins opposed in half of the Fe–Fe pairs at 5.73 Å, 2/3 at 5.76 Å and none at 5.84 Å", "energy_meV_per_magnetic_atom": -60}, {"order": "spins opposed in half of the Fe–Fe pairs at 5.73 Å, 1/3 at 5.76 Å and all at 5.84 Å", "energy_meV_per_magnetic_atom": -55}, {"order": "parallel spins", "energy_meV_per_magnetic_atom": 0}]}, "structure": {"cell": {"a": 9.884, "b": 5.762, "c": 5.838, "beta": 125.58}, "sites": [["Pb", "4i", 0.248, 0, 0.7291], ["Bi", "2a", 0, 0, 0], ["Fe", "2d", 0, 0.5, 0.5], ["O", "4i", 0.2571, 0, 0.1906], ["O", "8j", 0.0436, 0.2543, 0.2998]], "relaxed_in": "r²SCAN+U (U = 2.5 eV on Fe)", "starting_structure": "a calculated one from the Alexandria database"}, "ground_state": {"method": "r²SCAN+U", "program": "dft", "energy_above_hull_meV_per_atom": 90}, "notes_on_the_results": {"notes": ["By their coarse meshes of k-points, the list's energies can be several meV off.", "The crystal's relaxation began in space group P2_1/c with 20 atoms in the primitive cell, and ended within 0.03 Å of the higher symmetry of space group C2/m.", "Spins are opposed in all of the Fe–Fe pairs at 5.72 Å and in 2/3 at 5.76 Å. The spins form alternating (100) layers, 4.0 Å apart.", "This is the lowest state found from nine collinear starts. The list's distances and energies, per Fe, are from rougher runs with fewer k-points, on the structure relaxed from parallel spins. With the two compared states relaxed and with the full k-points, this state lies 94 meV per Fe below parallel spins. The list leaves out further states, from −55 up."]}}